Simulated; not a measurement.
{"formula": "Ca2V2O7", "space_group": "C2/m", "property": "phonon spectrum", "method": {"name": "harmonic phonons by finite displacements in r²SCAN", "program": "The DFT code for the forces and phonopy 4.13 for the interpolation, with our own scripts for the force constants and sums", "known_error": "In our tests of r²SCAN on insulators without moments, the highest optical frequency at Γ, without any longitudinal shift, was typically 1.3% from the measured one (91 crystals) and the entropy at 298 K 1.2% (62), with nine in ten within about 6 and 4%, but one soft polar mode was 30% too low."}, "notes": ["The force constants are from frozen waves at 6 distinct wavevectors, on a superlattice that is at least 9 Å across.", "The LO–TO splitting is from Born charges and ε∞ found by perturbation theory with r²SCAN.", "The optical frequencies at Γ are without the shift of the longitudinal modes.", "The sums over the modes are given whether or not the crystal survives to each temperature, and leave out anharmonicity and thermal expansion.", "An instability between the calculated wavevectors could be missed, as could a weak one to a uniform strain.", "The Debye temperature is that of a Debye spectrum with the same mean frequency, and can lie far from the usual one, which rests on the sound waves.", "The dispersion's lines are in the reciprocal axes of the conventional cell, and run from Γ up to the wave that doubles the primitive cell. A point with * is interpolated, which is least sure for the lowest branches, and can make a real mode imaginary. At ζ = 0 the longitudinal modes have their shift for that direction. On a superlattice under 10 Å across, a low mode with * can be off by half or more, as one was in our test of HfVGe. Here the interpolation may well make the lowest modes too soft.", "Wavevectors q are in the reciprocal axes of the conventional cell. After ≡ comes the shortest equivalent one.", "The remaining notes are on the crystal's structure and ground state.", "In our tests on thirteen oxides of pentavalent V, the gap in r²SCAN was from 13% narrower than the measured one to 30% wider, and more often wider."], "caution": "Some of these results are doubtful; see the notes after them.", "structure": {"cell": {"a": 7.221, "b": 9.262, "c": 4.951, "beta": 102.31}, "sites": [["Ca", "4g", 0, 0.3054, 0], ["V", "4i", 0.225, 0, 0.4105], ["O", "2c", 0, 0, 0.5], ["O", "4i", 0.3864, 0, 0.7123], ["O", "8j", 0.2408, 0.1503, 0.2227]], "relaxed_in": "r²SCAN", "starting_structure": "a calculated one from the Alexandria database"}, "values": {"has_imaginary_modes": false, "highest_frequency_cm-1": 993, "optical_frequencies_at_gamma_cm-1": [119, 120, 123, 134, 153, 169, 199, 205, 236, 251, 278, 280, 283, 313, 314, 322, 333, 362, 367, 386, 387, 440, 486, 745, 814, 831, 852, 876, 907, 935], "highest_longitudinal_frequency_at_gamma_cm-1": 993, "frequencies_at_zone_boundary_cm-1": {"q = (1, 0, 1/2) ≡ (0, 1, 1/2)": [58, 68, 92, 114, 123, 128, 133, 142, 145, 196, 203, 254, 255, 265, 282, 286, 300, 307, 329, 336, 363, 370, 403, 413, 419, 499, 759, 838, 851, 873, 901, 906, 944], "q = (1/2, 1/2, 0)": [59, 71, 105, 117, 119, 127, 148, 154, 182, 203, 215, 228, 232, 263, 271, 286, 315, 329, 344, 349, 352, 368, 389, 407, 425, 476, 779, 831, 855, 887, 904, 910, 973], "q = (0, 0, 1/2)": [65, 99, 109, 110, 124, 137, 177, 184, 197, 203, 214, 234, 236, 245, 249, 283, 300, 322, 339, 356, 364, 381, 389, 400, 410, 494, 762, 834, 837, 849, 897, 932, 977], "q = (1/2, 1/2, 1/2)": [76, 77, 98, 101, 125, 135, 158, 166, 200, 205, 211, 216, 224, 240, 270, 281, 314, 327, 335, 344, 364, 367, 406, 412, 422, 469, 780, 833, 838, 874, 908, 928, 950], "q = (1, 0, 0) ≡ (0, 1, 0)": [83, 100, 105, 126, 139, 142, 155, 177, 180, 198, 203, 217, 255, 270, 272, 282, 308, 321, 332, 350, 363, 372, 384, 386, 413, 499, 770, 814, 840, 878, 905, 942, 944]}, "dispersion_cm-1": {"(ζ, 0, 0)": {"ζ = 0": [0, 0, 0, 119, 123, 125, 134, 153, 169, 205, 206, 241, 251, 278, 280, 283, 313, 322, 330, 339, 362, 367, 386, 425, 440, 486, 806, 814, 852, 876, 903, 907, 986], "ζ = 1/2*": [65, 89, 96, 106, 124, 130, 146, 164, 175, 179, 202, 216, 258, 262, 272, 292, 318, 322, 345, 351, 360, 365, 390, 406, 425, 480, 800, 818, 846, 890, 908, 908, 974], "ζ = 1": [83, 100, 105, 126, 139, 142, 155, 177, 180, 198, 203, 217, 255, 270, 272, 282, 308, 321, 332, 350, 363, 372, 384, 386, 413, 499, 770, 814, 840, 878, 905, 942, 944]}, "(0, ζ, 0)": {"ζ = 0": [0, 0, 0, 120, 123, 130, 134, 153, 170, 199, 205, 236, 251, 278, 283, 313, 314, 322, 329, 333, 367, 370, 386, 387, 441, 486, 745, 831, 852, 876, 907, 935, 952], "ζ = 1/2*": [37, 72, 79, 118, 136, 143, 146, 158, 189, 195, 218, 224, 232, 273, 278, 309, 314, 315, 330, 339, 366, 371, 379, 392, 427, 493, 752, 828, 858, 864, 905, 939, 948], "ζ = 1": [83, 100, 105, 126, 139, 142, 155, 177, 180, 198, 203, 217, 255, 270, 272, 282, 308, 321, 332, 350, 363, 372, 384, 386, 413, 499, 770, 814, 840, 878, 905, 942, 944]}, "(0, 0, ζ)": {"ζ = 0": [0, 0, 0, 119, 121, 123, 134, 153, 169, 205, 210, 251, 278, 280, 283, 297, 313, 322, 324, 337, 362, 367, 386, 388, 440, 486, 750, 814, 852, 876, 907, 927, 976], "ζ = 1/4*": [59, 65, 88, 99, 118, 125, 164, 166, 184, 191, 212, 248, 254, 274, 278, 281, 307, 319, 335, 338, 367, 377, 388, 388, 430, 490, 755, 822, 843, 866, 902, 930, 976], "ζ = 1/2": [65, 99, 109, 110, 124, 137, 177, 184, 197, 203, 214, 234, 236, 245, 249, 283, 300, 322, 339, 356, 364, 381, 389, 400, 410, 494, 762, 834, 837, 849, 897, 932, 977]}}, "density_of_states": {"bin_width_cm-1": 50, "percent_of_modes": [1, 7, 12, 10, 9, 9, 12, 10, 6, 3, 0, 0, 0, 0, 0, 3, 6, 4, 6, 2]}, "mean_frequency_cm-1": 383, "mean_frequency_by_element_cm-1": {"Ca": 212, "V": 418, "O": 423}, "debye_temperature_of_the_mean_frequency_K": 735, "widest_gap_cm-1": 246, "branch_groups": [{"branches": 25, "range_cm-1": [0, 441], "kinetic_energy_percent": {"O": 61, "Ca": 24, "V": 15}}, {"branches": 1, "range_cm-1": [469, 499], "kinetic_energy_percent": {"V": 62, "O": 37}}, {"branches": 7, "range_cm-1": [745, 993], "kinetic_energy_percent": {"O": 76, "V": 24}}], "zero_point_energy_meV_per_atom": 71.3, "vibrational_free_energy_meV_per_atom": {"50 K": 71, "100 K": 69, "200 K": 59, "298 K": 42, "600 K": -46, "1000 K": -217}, "vibrational_entropy_J_per_K_mol_atoms": {"50 K": 1.5, "100 K": 5.3, "200 K": 13.5, "298 K": 20.3, "600 K": 34.9, "1000 K": 46.8}, "isochoric_heat_capacity_J_per_K_mol_atoms": {"50 K": 3.2, "100 K": 8.5, "200 K": 15.2, "298 K": 18.5, "600 K": 22.7, "1000 K": 24.0}, "isochoric_specific_heat_at_298_K_J_per_g_K": 0.694, "mean_on_site_force_constant_N_per_m": {"Ca": 123, "V": 795, "O": 245}, "rms_displacement_along_one_axis_at_298_K_Å": null, "rms_displacement_along_one_axis_at_0_K_Å": null, "rms_displacement_by_axis_at_298_K_Å": null}, "measured": ["Measured on Ca2V2O7 (P-1): heat capacity 19.05 J/(K·mol of atoms) (298 K).", "Measured on Ca2V2O7 (P-1): heat capacity 208.8 J/(mol K), or 18.98 J/(K·mol of atoms) (296.03 K).", "Measured on Ca2V2O7 (P-1): heat capacity 213.9 J/(mol K) (298 K).", "Measured on Ca2V2O7 (P-1): standard entropy 220.5 J/(mol K) (298 K).", "Measured on Ca2V2O7 (P-1): standard entropy 220.5 J/(mol K), or 20.05 J/(K·mol of atoms) (298 K)."], "ground_state": {"method": "r²SCAN", "program": "dft", "energy_above_hull_meV_per_atom": 0, "magnetic_order": "none"}, "notes_on_the_results": {"notes": ["No mode is imaginary at the wavevectors that were calculated. Between them the interpolation dips to 13i cm⁻¹ in a few modes, which is probably its own error.", "The zone's boundary is listed only where a wave doubles the cell. The softest mode there has 61% of its kinetic energy on O, 22% on V and 16% on Ca. O moves furthest.", "The displacements are unsettled and may be far off, and the sums at 50 to 200 K are less sure than the rest, since they rest on the longest waves, which the interpolation makes too soft."]}, "run_times": {"this_property": ["r²SCAN single point, 23 runs (11 atoms, 96 k-points): 11 to 23 s each on 4 vCPUs (AMD EPYC), summing to 7.0 min.", "r²SCAN single point, 67 runs (22 atoms, 48 k-points): 9 to 19 s each on 16 vCPUs (AMD EPYC), summing to 14 min.", "r²SCAN DFPT permittivity and Born charges with their ground state (11 atoms, 60 k-points, further k-points of its own for the field's response): 10 s on 16 vCPUs (AMD EPYC).", "phonopy, phonon spectrum and thermal properties from given force constants (11 atoms): 8 s on 4 vCPUs (Intel Xeon).", "phonopy, phonon density of states from given force constants (11 atoms): 4 s on 4 vCPUs (Intel Xeon).", "phonopy, phonon dispersion from given force constants (11 atoms): 1 s on 4 vCPUs (Intel Xeon).", "Together these used 4.3 vCPU-hours."]}}